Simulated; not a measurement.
{"formula": "CaCd2TeO6", "space_group": "P2_1/c", "property": "relaxed structure and formation energy", "method": {"name": "r²SCAN", "program": "dft", "known_error": "On oxides and halides in our tests, it missed measured formation enthalpies by 0.07 eV per atom and volumes by 1% on average. Its competing phases and elements may have used any of our builds. Put on one zero, their energies agreed within 0.13 meV per atom in nine of ten, but about one magnetic run in fifty ended in another state."}, "notes": ["A learned potential took the relaxation's first steps, and DFT finished it. No distortion of lower symmetry was looked for, except any that an order of spins or orbitals brings, so the crystal may be unstable against one.", "The values with spin–orbit coupling rest on a further run, with no atom moved. All the others leave it out.", "The hull is built from a list of measured and predicted phases of these elements, in the same method. Most of those were relaxed by a learned potential and then loosely by DFT, which in a few left the potential's cell as it was.", "A label such as O1 counts that element's sites, in the structure's order.", "The formation energy is relative to fcc Ca, hcp Cd, trigonal Te and O₂ molecules.", "Our list of phases has no other structure of this formula, so none was compared.", "The gap of an oxide of Zn, Cd, In or tetravalent Sn in r²SCAN is often half the real one."], "values": {"formation_energy_eV_per_atom": -1.748, "energy_above_hull_meV_per_atom": 3, "cohesive_energy_eV_per_atom": 4.1, "band_gap_eV": 2.44, "gap_is_direct": true, "least_direct_gap_eV": 2.44, "density_g_per_cm3": 6.37, "volume_Å3_per_atom": 12.73, "magnetic_order": "none", "formation_energy_with_spin_orbit_eV_per_atom": -1.739, "band_gap_with_spin_orbit_eV": 2.44, "least_direct_gap_with_spin_orbit_eV": 2.44, "dimensions_of_bonding": 3, "is_polar": false, "nearest_neighbours_Å": {"Te–O": 1.91, "Ca–O": 2.24, "Cd–O": 2.25}, "neighbours": {"Ca": "6 O (2 at 2.24, 2 at 2.35 and 2 at 2.38 Å) [CaO₆ octahedron, angles 81 to 99°]", "Cd": "7 O (4 at 2.25 to 2.30 and 3 at 2.58 to 2.82 Å) [1 more O at 3.09 Å]", "Te": "6 O (2 at 1.91, 2 at 1.94 and 2 at 1.95 Å) [TeO₆ octahedron]", "O1": "1 Te at 1.95 Å, 2 Cd at 2.29 and 2.30 Å and 1 Ca at 2.38 Å", "O2": "1 Te at 1.91 Å, 1 Ca at 2.24 Å and 3 Cd (1 at 2.28, 1 at 2.72 and 1 at 2.82 Å)", "O3": "1 Te at 1.94 Å, 2 Cd at 2.25 and 2.58 Å and 1 Ca at 2.35 Å"}, "shortest_distances_of_other_pairs_Å": {"Ca–Cd": 3.24, "Cd–Cd": 3.9}, "lowest_mixture_of_other_formulas": [{"formula": "Cd3TeO6", "space_group": "R-3", "share_of_atoms": 0.5, "formation_energy_eV_per_atom": -1.315, "structure_is_from": "OQMD"}, {"formula": "Ca2CdTeO6", "space_group": "P2_1/c", "share_of_atoms": 0.5, "formation_energy_eV_per_atom": -2.186, "structure_is_from": "OQMD"}], "energy_above_that_mixture_meV_per_atom": 3}, "structure": {"cell": {"a": 5.54, "b": 5.706, "c": 9.772, "beta": 124.48}, "sites": [["Ca", "2a", 0, 0, 0], ["Cd", "4e", 0.2503, 0.0438, 0.74], ["Te", "2d", 0.5, 0, 0.5], ["O", "4e", 0.1608, 0.0771, 0.2785], ["O", "4e", 0.2587, 0.6724, 0.0468], ["O", "4e", 0.4196, 0.2222, 0.0822]], "relaxed_in": "r²SCAN", "before_relaxation": {"source": "a calculated one from the Alexandria database", "space_group": "P2_1/c", "cell": {"a": 5.621, "b": 5.771, "c": 9.917, "beta": 124.33}, "sites": [["Ca", "2a", 0, 0, 0], ["Cd", "4e", 0.2481, 0.0411, 0.7387], ["Te", "2d", 0.5, 0, 0.5], ["O", "4e", 0.162, 0.0787, 0.2788], ["O", "4e", 0.2581, 0.6742, 0.0455], ["O", "4e", 0.4184, 0.2232, 0.0831]]}}, "notes_on_the_results": {"notes": ["Through its 6 O, Ca shares faces with 2 Cd, edges with 2 Cd, and corners with 4 Cd and 6 Te. Through its 7 O, Cd shares a face with 1 Ca, edges with 1 Ca, 3 Cd and 3 Te, and corners with 2 Ca, 4 Cd and 1 Te. Through its 6 O, Te shares edges with 6 Cd, and corners with 6 Ca and 2 Cd.", "The relaxed crystal is itself among the listed phases, one from Alexandria.", "No moments survive from a start with parallel spins.", "The band gap is direct, at Γ."]}, "run_times": {"relaxation_and_ground_state": ["The learned potential PET-MAD, first guess at the structure, which DFT may not use (20 atoms): 18 s on 4 vCPUs (AMD EPYC).", "r²SCAN single point, 2 runs (20 atoms): 13 s (24 k-points) and 32 s (36 k-points, spin-polarised) on 4 vCPUs (Intel Xeon).", "r²SCAN single point (20 atoms, 150 k-points): 14 s on 16 vCPUs (Intel Xeon).", "r²SCAN relaxation (20 atoms, 36 k-points, 5 steps): 9 s on 16 vCPUs (Intel Xeon).", "r²SCAN single point with band energies (20 atoms, 36 k-points, bands at 91 k-points): 18 s on 16 vCPUs (Intel Xeon).", "r²SCAN single point with band energies (20 atoms, 36 k-points, bands at 31 k-points): 30 s on 4 vCPUs (Intel Xeon).", "r²SCAN+SOC single point with band energies (20 atoms, 24 k-points, bands at 12 k-points): 31 s on 16 vCPUs (Intel Xeon).", "Together these used 25 vCPU-minutes."]}}